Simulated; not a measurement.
{"formula": "CrPd6Zn", "space_group": "P4/mmm", "property": "magnetic moments under pressure", "method": {"name": "r²SCAN, from cells of slightly less and more volume with the shape and atoms relaxed, at 0 K", "program": "dft", "known_error": "In our tests of r²SCAN on three strongly magnetic metals, the net moment's fall with pressure was within 12% of the measured one in two of them, but three times too small in YFe₂, and in 29 crystals whose d ln m/d ln V was 1 or more, another meta-GGA found no magnetic order in half, and typically differed by a factor of two in the rest."}, "notes": ["The remaining notes are on the crystal's structure and ground state.", "r²SCAN puts the magnetic metals Cr, Fe and Co too low in energy beside many of their compounds, so one that has been made can seem unstable, most of all where that element is among its competing phases.", "r²SCAN can give a metal moments that are too large, or that the real one lacks, and can choose the wrong order."], "values": {"log_moment_slope_with_log_volume": 0.7, "hydrostatic_bulk_modulus_GPa": 169}, "structure": {"cell": {"a": 3.883, "c": 7.755}, "sites": [["Cr", "1a", 0, 0, 0], ["Pd", "1c", 0.5, 0.5, 0], ["Pd", "1d", 0.5, 0.5, 0.5], ["Pd", "4i", 0, 0.5, 0.2501], ["Zn", "1b", 0, 0, 0.5]], "relaxed_in": "r²SCAN", "starting_structure": "a calculated one from the Alexandria database"}, "ground_state": {"method": "r²SCAN", "program": "dft", "energy_above_hull_meV_per_atom": 14, "magnetic_order": "antiferromagnetic"}, "notes_on_the_results": {"notes": ["With 2% less and more volume (steps of 0.02 in ln V), and the shape and atoms relaxed, in the same magnetic order, the pressure changes by +3.56 and −3.19 GPa, which is a bulk modulus of 169 GPa. Each 1% of volume changes a by 0.33% and c by 0.34%.", "The integral of the spin density's size, which is 0.49 μB per atom, changes by −1.42% when squeezed and by +1.39% when stretched, so d ln m/d ln V is 0.70."]}, "run_times": {"this_property": ["r²SCAN relaxation in a fixed cell, 7 runs (16 atoms, 392 k-points, spin-polarised): from 31 s to 59 s (both of those: 1 step) on 16 vCPUs (Intel Xeon), summing to 5.7 min."]}}